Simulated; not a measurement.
{"formula": "BiScO3", "space_group": "R3c", "property": "relaxed structure and formation energy", "method": {"name": "r²SCAN", "program": "dft", "known_error": "On oxides and halides in our tests, it missed measured formation enthalpies by 0.07 eV per atom and volumes by 1% on average. Its competing phases and elements may have used any of our builds. Put on one zero, their energies agreed within 0.13 meV per atom in nine of ten, but about one magnetic run in fifty ended in another state."}, "notes": ["A learned potential took the relaxation's first steps, and DFT finished it. No distortion of lower symmetry was looked for, except any that an order of spins or orbitals brings, so the crystal may be unstable against one.", "The values with spin–orbit coupling rest on a further run, with no atom moved. All the others leave it out. In our tests on four compounds of Pb, formation energies lay 0.12 eV per atom below measured enthalpies on average without the coupling, and 0.03 below with it.", "The hull is built from a list of measured and predicted phases of these elements, in the same method. Most of those were relaxed by a learned potential and then loosely by DFT, which in a few left the potential's cell as it was.", "In our tests the cohesive energies of 22 transition metals missed by 0.4 eV per atom on average, and a compound carries its elements' errors in proportion.", "Without spin–orbit coupling, which lowers free atoms of Tl, Pb, Bi and Po, the cohesive energy is too high.", "The formation energy is relative to rhombohedral Bi, hcp Sc (ferromagnetic in r²SCAN, unlike the real metal; the moments lower that metal by about 40 meV per Sc atom) and O₂ molecules.", "The relaxed crystal is itself among the listed phases, one from the Materials Project.", "With spin–orbit coupling a gap in r²SCAN is usually too narrow, so it needn't be nearer the real one than the gap without."], "caution": "Some of these results are doubtful; see the notes after them.", "structure": {"cell": {"a": 5.756, "c": 14.423}, "sites": [["Bi", "6a", 0, 0, 0], ["Sc", "6a", 0, 0, 0.2148], ["O", "18b", 0.1013, 0.359, 0.2772]], "relaxed_in": "r²SCAN", "before_relaxation": {"source": "a calculated one from the Materials Project", "space_group": "R3c", "cell": {"a": 5.783, "c": 14.66}, "sites": [["Bi", "6a", 0, 0, 0], ["Sc", "6a", 0, 0, 0.2148], ["O", "18b", 0.0947, 0.3566, 0.2783]]}}, "values": {"formation_energy_eV_per_atom": -2.544, "energy_above_hull_meV_per_atom": 27, "cohesive_energy_eV_per_atom": 5.51, "band_gap_eV": 3.6, "gap_is_direct": false, "least_direct_gap_eV": 3.69, "density_g_per_cm3": 7.27, "volume_Å3_per_atom": 13.79, "magnetic_order": "none", "formation_energy_with_spin_orbit_eV_per_atom": -2.451, "band_gap_with_spin_orbit_eV": 3.14, "least_direct_gap_with_spin_orbit_eV": 3.23, "dimensions_of_bonding": 3, "is_polar": true, "nearest_neighbours_Å": {"Sc–O": 2.05, "Bi–O": 2.26}, "neighbours": {"Bi": "6 O (3 at 2.26 and 3 at 2.56 Å)", "Sc": "6 O (3 at 2.05 and 3 at 2.19 Å) [ScO₆ octahedron, angles 78 to 102°]", "O": "2 Sc at 2.05 and 2.19 Å and 2 Bi at 2.26 and 2.56 Å"}, "shortest_distances_of_other_pairs_Å": {"Bi–Sc": 3.1}, "lowest_mixture_of_other_formulas": [{"formula": "Bi2O3", "space_group": "P2_1/c", "share_of_atoms": 0.5, "formation_energy_eV_per_atom": -1.284, "structure_is_from": "the Materials Project"}, {"formula": "Sc2O3", "space_group": "Ia-3", "share_of_atoms": 0.5, "formation_energy_eV_per_atom": -3.857, "structure_is_from": "the Materials Project"}], "energy_above_that_mixture_meV_per_atom": 27}, "measured": ["Measured on ScBiO3 (C2): volume 13.73 Å³/atom (diffraction)."], "notes_on_the_results": {"notes": ["Through its 6 O, Bi shares a face with 1 Sc, edges with 3 Sc, and corners with 6 Bi (Bi–O–Bi 116°) and 3 Sc. Through its 6 O, Sc shares a face with 1 Bi, edges with 3 Bi, and corners with 3 Bi and 6 Sc (Sc–O–Sc 150°).", "Another structure of this formula, one from the Materials Project in space group C2/c, lies 2 meV per atom below the crystal, which counts as a tie, and has nearly the same volume.", "No moments survive from a start with parallel spins.", "The band gap is indirect, from a point near k = (0, 0.23, 1.36) to the zone-boundary point k = (0, 0.5, 1). The least direct gap lies at the zone-boundary point k = (0, 0.5, 1). Here k is in the reciprocal axes of the conventional cell.", "Without spin–orbit coupling, a wide gap in r²SCAN of an oxide of Bi is typically within about 10% of the measured edge of absorption."]}, "run_times": {"relaxation_and_ground_state": ["r²SCAN single point, 3 runs (10 atoms): from 9 s (50 k-points) to 16 s (4×4×4 k-mesh, spin-polarised) on 4 vCPUs, summing to 37 s.", "r²SCAN relaxation (10 atoms, 4×4×4 k-mesh, 7 steps): 14 s on 4 vCPUs (AMD EPYC).", "r²SCAN single point with band energies, 3 runs (10 atoms, 4×4×4 k-mesh): from 8 s (bands at 11 k-points) to 23 s (bands at 62 k-points) on 4 vCPUs, summing to 46 s.", "r²SCAN+SOC single point with band energies (10 atoms, 50 k-points, bands at 11 k-points): 17 s on 4 vCPUs (AMD EPYC).", "r²SCAN+SOC single point with band energies (10 atoms, 50 k-points, with a search for the band edges over many further k-points): 11 s on 16 vCPUs (AMD EPYC).", "Together these used 11 vCPU-minutes."]}}